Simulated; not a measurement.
{"formula": "MoCr4", "space_group": "I4/m", "property": "magnetic ground state among collinear orders", "method": {"name": "r²SCAN", "program": "dft", "known_error": "On metals of V to Ni other than oxides and halides in our tests, it told rightly whether a magnet has a net moment or is an antiferromagnet in 82 of 96, made strong magnets' net moments 14% too large on average, and gave moments to 13 of 22 that have no magnetic order. Its competing phases and elements may have used any of our builds. Put on one zero, their energies agreed within 0.13 meV per atom in nine of ten, but about one magnetic run in fifty ended in another state."}, "notes": ["The moments are spins alone, and a site's is that within a sphere whose radius is about 0.4 of its atom's shortest bond.", "r²SCAN puts the magnetic metals Cr, Fe and Co too low in energy beside many of their compounds, so one that has been made can seem unstable, most of all where that element is among its competing phases.", "Plain r²SCAN's moments in the antiferromagnetic metals that we tested were about right where the measured ones are large, but 1 to 2 μB too high where those are about 2 μB or less. Plain r²SCAN also gives moments, small or large, to many metals that have no magnetic order."], "caution": "Some of these results are doubtful; see the notes after them.", "values": {"magnetic_order": "antiferromagnetic", "kind_of_order_is_decided_in_this_method": true, "net_moment_μB_per_formula_unit": 0.0, "site_moments_μB": {"Mo": [1.07, -1.07], "Cr": [2.32, -2.32]}, "list_of_orders": [{"order": "the ground state's order (spins opposed in all of the Cr–Cr pairs at 2.59 Å and all of the Cr–Mo pairs at 2.59 Å)", "energy_meV_per_magnetic_atom": -343}, {"order": "spins opposed in all of the Cr–Cr pairs at 2.59 Å (no moment on Mo and 1.4 μB on Cr)", "energy_meV_per_magnetic_atom": -17.8}, {"order": "spins opposed in half of the Cr–Cr pairs at 2.59 Å (no moment on Mo and 1.1 μB on Cr)", "energy_meV_per_magnetic_atom": -8.4}, {"order": "no moments", "energy_meV_per_magnetic_atom": 0}]}, "structure": {"cell": {"a": 6.691, "c": 3.008}, "sites": [["Mo", "2a", 0, 0, 0], ["Cr", "8h", 0.2, 0.4033, 0]], "relaxed_in": "r²SCAN", "starting_structure": "a calculated one from the Alexandria database"}, "ground_state": {"method": "r²SCAN", "program": "dft", "energy_above_hull_meV_per_atom": 97}, "notes_on_the_results": {"notes": ["By their coarse meshes of k-points, the list's energies can be several meV off.", "Spins are opposed in all of the Cr–Cr pairs at 2.59 Å and in all at 2.63 Å. The spins form alternating (001) layers, 1.5 Å apart.", "This is the lowest state found from 23 collinear starts. The list's distances and energies, per Cr, are from rougher runs with fewer k-points, on one structure close to the final one. With the two compared states relaxed and with the full k-points, this state lies 226 meV per Cr below the state without moments."]}}